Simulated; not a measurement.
{"material": "β-Ga₂O₃/β-Al₀.₂₅Ga₁.₇₅O₃ on β-Al₁.₅In₀.₅O₃(−201)", "family": "junctions of β-Ga₂O₃'s alloys", "design": {"substrate": "beta-Al1.5In0.5O3", "face": "-201", "first": "beta-Ga2O3", "second": "beta-Al0.25Ga1.75O3"}, "junction": "β-Ga₂O₃/β-Al₀.₂₅Ga₁.₇₅O₃ on β-Al₁.₅In₀.₅O₃(−201)", "structure": "β-gallia", "substrate": "β-Al₁.₅In₀.₅O₃", "face": "(−201)", "method": {"program": "dft", "version": "0.2.0 for most permittivities and relaxations of superlattices", "settings": "PAW at 520 eV. Each layer is relaxed in r²SCAN as a strained bulk crystal. Its band edges are those of a dielectric-dependent hybrid, which is PBE0 with its share of exact exchange set once to the inverse of the layer's electronic permittivity in r²SCAN. r²SCAN adds the shifts from a finer k-mesh and from spin–orbit coupling. The potentials at the atoms of an r²SCAN superlattice line up the two layers, whose middles are held while the interfaces relax, and the barriers are the mean of its two interfaces'."}, "check_against_measurements": {"summary": "The barrier for electrons was compared with 10 measured junctions of β-(Al,Ga)₂O₃ on β-Ga₂O₃ (Bhuiyan et al., 2020, 2021 and 2023; Wakabayashi et al., 2018), each a valence offset from photoemission plus measured gaps, with up to 52% Al, which was rounded to eighths. Its mean error was 0.07 eV in a value and 0.12 eV in a change between two junctions, but nine of the ten come from one laboratory and are uncertain by 0.15 to 0.2 eV, and four are on (100), which isn't offered here since its calculated value depends by up to 0.2 eV on where the alloy's cell is cut. The barrier for holes, on which the type of alignment rests, failed its check, and the face's effect, alloys with In or more Al, other substrates and the gaps are unchecked.", "properties": {"barrier for electrons": {"bar": "met", "least_change_taken_as_resolved": "0.2 eV"}}, "failed": {"barrier for holes": "an error in a change of 0.133 eV, against a bar of 0.06 and 0.125 for predicting no change"}}, "warnings": "An alloy is one small ordered cell, the interfaces are undoped, and the atoms don't vibrate. Whether a layer could be grown, or would relax its strain, separate or take another structure, is untested.", "definitions": "The barrier for electrons is the second layer's conduction edge less the first's, and that for holes is the first's valence edge less the second's. Of the four methods, the last is the result, and the only one that the check against measurements speaks of. The substrate only sets the lattice in the plane. Strain is positive under tension, against a lattice that in an alloy is interpolated linearly between calculated ones.", "barriers_from_the_first_layer_into_the_second_eV": {"r²SCAN": {"electrons": 0.155, "holes": -0.039}, "HSE06": {"electrons": 0.142, "holes": -0.037}, "dielectric-dependent hybrid": {"electrons": 0.17, "holes": 0.011}, "that hybrid with spin–orbit coupling": {"electrons": 0.17, "holes": 0.012}}, "calculated_alignment": "between straddling and staggered, as one barrier is under 0.1 eV", "layers": [{"material": "β-Ga₂O₃", "is_an_ordered_model_of_an_alloy": false, "strains_along_the_cell_vectors_in_the_plane_percent": [0.71, -0.13], "principal_strains_in_the_plane_percent": [-0.13, 0.71], "strain_along_the_growth_percent": -0.27, "mean_bonds_A": {"Ga–O": 2.0, "Ga–O in tetrahedra": 1.845}, "electronic_permittivity_r2scan": 3.78, "share_of_exact_exchange": 0.265, "orbitals_of_the_edges_r2scan": {"valence": {"O 2p": 0.986, "Ga 4p": 0.006, "Ga 3d": 0.007}, "conduction": {"O 2s": 0.318, "O 2p": 0.009, "Ga 4s": 0.661, "Ga 4p": 0.012}}, "gap_eV": {"r²SCAN": 3.0, "HSE06": 4.149, "dielectric-dependent hybrid": 5.025, "that hybrid with spin–orbit coupling": 5.026}, "structure_before_relaxing_A": {"symbols": ["O", "O", "O", "O", "O", "O", "O", "O", "O", "O", "O", "O", "Ga", "Ga", "Ga", "Ga", "Ga", "Ga", "Ga", "Ga"], "cell": [[14.841328, 0.0, 0.0], [0.0, 3.035, 0.0], [3.420712, 0.0, 4.682617]], "positions": [[3.309844, 0.0, 1.016128], [10.730508, 1.5175, 1.016128], [13.145065, 0.0, 1.030176], [5.724401, 1.5175, 1.030176], [8.267787, 0.0, 1.240893], [15.688451, 1.5175, 1.240893], [9.994252, 0.0, 3.441723], [2.573588, 1.5175, 3.441723], [5.116974, 0.0, 3.652441], [12.537638, 1.5175, 3.652441], [14.952195, 0.0, 3.666489], [7.531531, 1.5175, 3.666489], [5.066576, 0.0, 0.028096], [12.48724, 1.5175, 0.028096], [13.195464, 0.0, 4.654521], [5.7748, 1.5175, 4.654521], [14.822582, 0.0, 1.802807], [7.401918, 1.5175, 1.802807], [3.439457, 0.0, 2.879809], [10.860121, 1.5175, 2.879809]]}, "structure_after_relaxing_A": {"symbols": ["O", "O", "O", "O", "O", "O", "O", "O", "O", "O", "O", "O", "Ga", "Ga", "Ga", "Ga", "Ga", "Ga", "Ga", "Ga"], "cell": [[14.841328, 0.0, 0.0], [0.0, 3.035, 0.0], [3.431754, 0.0, 4.678219]], "positions": [[3.321182, -0.0, 1.016023], [10.741846, 1.5175, 1.016023], [13.161961, -0.0, 1.023566], [5.741297, 1.5175, 1.023566], [8.273965, -0.0, 1.230377], [15.694629, 1.5175, 1.230377], [9.999117, 0.0, 3.447842], [2.578453, 1.5175, 3.447842], [5.111121, -0.0, 3.654654], [12.531785, 1.5175, 3.654654], [14.951901, -0.0, 3.662197], [7.531237, 1.5175, 3.662197], [5.071902, -0.0, 0.012983], [12.492566, 1.5175, 0.012983], [13.201181, -0.0, 4.665237], [5.780517, 1.5175, 4.665237], [14.826099, -0.0, 1.797962], [7.405435, 1.5175, 1.797962], [3.446983, -0.0, 2.880257], [10.867647, 1.5175, 2.880257]]}}, {"material": "β-Al₀.₂₅Ga₁.₇₅O₃", "is_an_ordered_model_of_an_alloy": true, "strains_along_the_cell_vectors_in_the_plane_percent": [1.19, 0.4], "principal_strains_in_the_plane_percent": [0.4, 1.19], "strain_along_the_growth_percent": -0.66, "mean_bonds_A": {"Al–O": 1.951, "Ga–O": 2.001, "Ga–O in tetrahedra": 1.847}, "electronic_permittivity_r2scan": 3.68, "share_of_exact_exchange": 0.272, "orbitals_of_the_edges_r2scan": {"valence": {"O 2p": 0.984, "Ga 3d": 0.011}, "conduction": {"O 2s": 0.312, "O 2p": 0.027, "Al 3s": 0.04, "Ga 4s": 0.61, "Ga 4p": 0.011}}, "gap_eV": {"r²SCAN": 3.116, "HSE06": 4.255, "dielectric-dependent hybrid": 5.207, "that hybrid with spin–orbit coupling": 5.207}, "structure_before_relaxing_A": {"symbols": ["O", "O", "O", "O", "O", "O", "O", "O", "O", "O", "O", "O", "Al", "Ga", "Ga", "Ga", "Ga", "Ga", "Ga", "Ga"], "cell": [[14.841328, 0.0, 0.0], [0.0, 3.035, 0.0], [3.396389, 0.0, 4.649317]], "positions": [[3.304566, 0.0, 1.008902], [10.72523, 1.5175, 1.008902], [13.139714, 0.0, 1.02285], [5.71905, 1.5175, 1.02285], [8.261342, 0.0, 1.232069], [15.682006, 1.5175, 1.232069], [9.976375, 0.0, 3.417248], [2.555711, 1.5175, 3.417248], [5.098002, 0.0, 3.626468], [12.518666, 1.5175, 3.626468], [14.933151, 0.0, 3.640416], [7.512487, 1.5175, 3.640416], [5.06643, 0.0, 0.027896], [12.487094, 1.5175, 0.027896], [13.171287, 0.0, 4.621422], [5.750623, 1.5175, 4.621422], [14.813218, 0.0, 1.789987], [7.392554, 1.5175, 1.789987], [3.424499, 0.0, 2.85933], [10.845163, 1.5175, 2.85933]]}, "structure_after_relaxing_A": {"symbols": ["O", "O", "O", "O", "O", "O", "O", "O", "O", "O", "O", "O", "Al", "Ga", "Ga", "Ga", "Ga", "Ga", "Ga", "Ga"], "cell": [[14.841328, 0.0, 0.0], [0.0, 3.035, 0.0], [3.438905, 0.0, 4.640435]], "positions": [[3.393477, 0.0, 0.990855], [10.728901, 1.5175, 1.021992], [13.175723, 0.0, 1.012404], [5.723011, 1.5175, 0.957003], [8.248888, -0.0, 1.224421], [15.725122, 1.5175, 1.214024], [9.943778, -0.0, 3.458238], [2.59969, 1.5175, 3.416236], [5.15271, 0.0, 3.61298], [12.5052, 1.5175, 3.626961], [14.950755, -0.0, 3.635132], [7.576842, 1.5175, 3.646011], [5.066012, 0.0, 0.010246], [12.487357, 1.5175, 0.019537], [13.186862, -0.0, 4.632327], [5.828569, 1.5175, 4.624738], [14.844762, 0.0, 1.772], [7.368026, 1.5175, 1.780848], [3.477052, 0.0, 2.857855], [10.819598, 1.5175, 2.890546]]}}], "superlattice": {"thicknesses_A": {"β-Al₀.₂₅Ga₁.₇₅O₃": 13.9, "β-Ga₂O₃": 14.0}, "atoms_held": [1, 4, 7, 10, 13, 16, 19, 22, 25, 28, 31, 34, 37, 40, 43, 46, 49, 52, 55, 58, 61, 64, 67, 70, 73, 76, 79, 82, 85, 88, 91, 94, 97, 100, 103, 106, 109, 112, 115, 118], "structure_before_relaxing_A": {"symbols": ["O", "O", "O", "O", "O", "O", "O", "O", "O", "O", "O", "O", "O", "O", "O", "O", "O", "O", "O", "O", "O", "O", "O", "O", "O", "O", "O", "O", "O", "O", "O", "O", "O", "O", "O", "O", "Al", "Al", "Al", "Ga", "Ga", "Ga", "Ga", "Ga", "Ga", "Ga", "Ga", "Ga", "Ga", "Ga", "Ga", "Ga", "Ga", "Ga", "Ga", "Ga", "Ga", "Ga", "Ga", "Ga", "O", "O", "O", "O", "O", "O", "O", "O", "O", "O", "O", "O", "O", "O", "O", "O", "O", "O", "O", "O", "O", "O", "O", "O", "O", "O", "O", "O", "O", "O", "O", "O", "O", "O", "O", "O", "Ga", "Ga", "Ga", "Ga", "Ga", "Ga", "Ga", "Ga", "Ga", "Ga", "Ga", "Ga", "Ga", "Ga", "Ga", "Ga", "Ga", "Ga", "Ga", "Ga", "Ga", "Ga", "Ga", "Ga"], "cell": [[14.841328, 0.0, 0.0], [0.0, 3.035, 0.0], [5.770649, 0.0, 27.955962]], "positions": [[3.393477, 0.0, 0.990855], [6.832382, 0.0, 5.63129], [10.271287, 0.0, 10.271725], [10.728901, 1.5175, 1.021992], [14.167806, 1.5175, 5.662427], [2.765383, 1.5175, 10.302862], [13.175723, 0.0, 1.012404], [1.7733, 0.0, 5.652839], [5.212205, 0.0, 10.293274], [5.723011, 1.5175, 0.957003], [9.161916, 1.5175, 5.597438], [12.600821, 1.5175, 10.237873], [8.248888, 0.0, 1.224421], [11.687793, 0.0, 5.864856], [15.126698, 0.0, 10.505291], [0.883794, 1.5175, 1.214024], [4.322699, 1.5175, 5.854459], [7.761604, 1.5175, 10.494894], [9.943778, 0.0, 3.458238], [13.382683, 0.0, 8.098673], [16.821588, 0.0, 12.739108], [2.59969, 1.5175, 3.416236], [6.038595, 1.5175, 8.056671], [9.4775, 1.5175, 12.697106], [5.15271, 0.0, 3.61298], [8.591615, 0.0, 8.253415], [12.03052, 0.0, 12.89385], [12.5052, 1.5175, 3.626961], [15.944105, 1.5175, 8.267396], [4.541682, 1.5175, 12.907831], [14.950755, 0.0, 3.635132], [3.548332, 0.0, 8.275567], [6.987237, 0.0, 12.916002], [7.576842, 1.5175, 3.646011], [11.015747, 1.5175, 8.286446], [14.454652, 1.5175, 12.926881], [5.066012, 0.0, 0.010246], [8.504917, 0.0, 4.650681], [11.943822, 0.0, 9.291116], [12.487357, 1.5175, 0.019537], [1.084934, 1.5175, 4.659972], [4.523839, 1.5175, 9.300407], [13.186862, 0.0, 4.632327], [16.625767, 0.0, 9.272762], [5.223344, 0.0, 13.913197], [5.828569, 1.5175, 4.624738], [9.267474, 1.5175, 9.265173], [12.706379, 1.5175, 13.905608], [14.844762, 0.0, 1.772], [3.442339, 0.0, 6.412435], [6.881244, 0.0, 11.05287], [7.368026, 1.5175, 1.780848], [10.806931, 1.5175, 6.421283], [14.245836, 1.5175, 11.061718], [3.477052, 0.0, 2.857855], [6.915957, 0.0, 7.49829], [10.354862, 0.0, 12.138725], [10.819598, 1.5175, 2.890546], [14.258503, 1.5175, 7.530981], [2.85608, 1.5175, 12.171416], [13.637897, 0.0, 14.937328], [17.069651, 0.0, 19.615547], [5.660077, 0.0, 24.293766], [6.217233, 1.5175, 14.937328], [9.648987, 1.5175, 19.615547], [13.080741, 1.5175, 24.293766], [8.637348, 0.0, 14.944871], [12.069102, 0.0, 19.62309], [15.500856, 0.0, 24.301309], [16.058012, 1.5175, 14.944871], [4.648438, 1.5175, 19.62309], [8.080192, 1.5175, 24.301309], [3.749352, 0.0, 15.151682], [7.181106, 0.0, 19.829901], [10.61286, 0.0, 24.50812], [11.170016, 1.5175, 15.151682], [14.60177, 1.5175, 19.829901], [18.033524, 1.5175, 24.50812], [5.474504, 0.0, 17.369147], [8.906258, 0.0, 22.047366], [12.338012, 0.0, 26.725585], [12.895168, 1.5175, 17.369147], [16.326922, 1.5175, 22.047366], [19.758676, 1.5175, 26.725585], [15.427836, 0.0, 17.575959], [18.85959, 0.0, 22.254178], [7.450016, 0.0, 26.932397], [8.007172, 1.5175, 17.575959], [11.438926, 1.5175, 22.254178], [14.87068, 1.5175, 26.932397], [10.427288, 0.0, 17.583502], [13.859042, 0.0, 22.261721], [17.290796, 0.0, 26.93994], [17.847952, 1.5175, 17.583502], [6.438378, 1.5175, 22.261721], [9.870132, 1.5175, 26.93994], [15.388617, 0.0, 13.934288], [3.979043, 0.0, 18.612507], [7.410797, 0.0, 23.290726], [7.967953, 1.5175, 13.934288], [11.399707, 1.5175, 18.612507], [14.831461, 1.5175, 23.290726], [8.676568, 0.0, 18.586542], [12.108322, 0.0, 23.264761], [15.540076, 0.0, 27.94298], [16.097232, 1.5175, 18.586542], [19.528986, 1.5175, 23.264761], [8.119412, 1.5175, 27.94298], [10.301486, 0.0, 15.719267], [13.73324, 0.0, 20.397486], [17.164994, 0.0, 25.075705], [17.72215, 1.5175, 15.719267], [6.312576, 1.5175, 20.397486], [9.74433, 1.5175, 25.075705], [13.763698, 0.0, 16.801562], [17.195452, 0.0, 21.479781], [5.785878, 0.0, 26.158], [6.343034, 1.5175, 16.801562], [9.774788, 1.5175, 21.479781], [13.206542, 1.5175, 26.158]]}, "structure_after_relaxing_A": {"symbols": ["O", "O", "O", "O", "O", "O", "O", "O", "O", "O", "O", "O", "O", "O", "O", "O", "O", "O", "O", "O", "O", "O", "O", "O", "O", "O", "O", "O", "O", "O", "O", "O", "O", "O", "O", "O", "Al", "Al", "Al", "Ga", "Ga", "Ga", "Ga", "Ga", "Ga", "Ga", "Ga", "Ga", "Ga", "Ga", "Ga", "Ga", "Ga", "Ga", "Ga", "Ga", "Ga", "Ga", "Ga", "Ga", "O", "O", "O", "O", "O", "O", "O", "O", "O", "O", "O", "O", "O", "O", "O", "O", "O", "O", "O", "O", "O", "O", "O", "O", "O", "O", "O", "O", "O", "O", "O", "O", "O", "O", "O", "O", "Ga", "Ga", "Ga", "Ga", "Ga", "Ga", "Ga", "Ga", "Ga", "Ga", "Ga", "Ga", "Ga", "Ga", "Ga", "Ga", "Ga", "Ga", "Ga", "Ga", "Ga", "Ga", "Ga", "Ga"], "cell": [[14.841328, 0.0, 0.0], [0.0, 3.035, 0.0], [5.770649, 0.0, 27.955962]], "positions": [[3.39674, 0.0, 0.976475], [6.832382, 0.0, 5.63129], [10.26853, -0.0, 10.271087], [10.727046, 1.5175, 1.015818], [14.167806, 1.5175, 5.662427], [2.772, 1.5175, 10.290875], [13.173538, -0.0, 1.007992], [1.7733, 0.0, 5.652839], [5.20978, -0.0, 10.295446], [5.731656, 1.5175, 0.943892], [9.161916, 1.5175, 5.597438], [12.597047, 1.5175, 10.234001], [8.251034, 0.0, 1.216532], [11.687793, 0.0, 5.864856], [15.129373, 0.0, 10.510409], [0.885772, 1.5175, 1.208579], [4.322699, 1.5175, 5.854459], [7.759112, 1.5175, 10.491565], [9.942653, -0.0, 3.45533], [13.382683, 0.0, 8.098673], [16.879074, 0.0, 12.715961], [2.600163, 1.5175, 3.411431], [6.038595, 1.5175, 8.056671], [9.468674, 1.5175, 12.695516], [5.149868, -0.0, 3.608286], [8.591615, 0.0, 8.253415], [12.005374, -0.0, 12.908109], [12.502686, 1.5175, 3.626308], [15.944105, 1.5175, 8.267396], [4.574588, 1.5175, 12.910301], [14.9503, -0.0, 3.63186], [3.548332, 0.0, 8.275567], [6.999447, 0.0, 12.915222], [7.575886, 1.5175, 3.642869], [11.015747, 1.5175, 8.286446], [14.40537, 1.5175, 12.919575], [5.075353, 0.0, -0.000525], [8.504917, 0.0, 4.650681], [11.941036, -0.0, 9.288284], [12.484812, 1.5175, 0.012537], [1.084934, 1.5175, 4.659972], [4.525632, 1.5175, 9.293631], [13.18632, -0.0, 4.629058], [16.625767, 0.0, 9.272762], [5.244898, 0.0, 13.918985], [5.825949, 1.5175, 4.620108], [9.267474, 1.5175, 9.265173], [12.668242, 1.5175, 13.926578], [14.844962, 0.0, 1.765526], [3.442339, 0.0, 6.412435], [6.880681, -0.0, 11.053798], [7.37286, 1.5175, 1.776174], [10.806931, 1.5175, 6.421283], [14.240465, 1.5175, 11.054305], [3.474556, -0.0, 2.845967], [6.915957, 0.0, 7.49829], [10.343897, -0.0, 12.13761], [10.818542, 1.5175, 2.884719], [14.258503, 1.5175, 7.530981], [2.903197, 1.5175, 12.151855], [13.633701, -0.0, 14.951904], [17.069651, 0.0, 19.615547], [5.662845, 0.0, 24.294446], [6.219215, 1.5175, 14.943425], [9.648987, 1.5175, 19.615547], [13.074102, 1.5175, 24.30615], [8.638922, 0.0, 14.949718], [12.069102, 0.0, 19.62309], [15.503232, 0.0, 24.29907], [16.049347, 1.5175, 14.958113], [4.648438, 1.5175, 19.62309], [8.084347, 1.5175, 24.305451], [3.747478, -0.0, 15.15924], [7.181106, 0.0, 19.829901], [10.610639, -0.0, 24.503225], [11.167172, 1.5175, 15.157098], [14.60177, 1.5175, 19.829901], [18.036252, 1.5175, 24.511262], [5.475746, 0.0, 17.372182], [8.906258, 0.0, 22.047366], [12.280688, -0.0, 26.750287], [12.894394, 1.5175, 17.374153], [16.326922, 1.5175, 22.047366], [19.766401, 1.5175, 26.727161], [15.430615, 0.0, 17.580337], [18.85959, 0.0, 22.254178], [7.474018, 0.0, 26.918402], [8.010084, 1.5175, 17.576515], [11.438926, 1.5175, 22.254178], [14.83836, 1.5175, 26.92957], [10.427791, 0.0, 17.587025], [13.859042, 0.0, 22.261721], [17.278522, -0.0, 26.940709], [17.84871, 1.5175, 17.586719], [6.438378, 1.5175, 22.261721], [9.918087, 1.5175, 26.947564], [15.379196, -0.0, 13.945481], [3.979043, 0.0, 18.612507], [7.413722, 0.0, 23.293953], [7.970314, 1.5175, 13.941407], [11.399707, 1.5175, 18.612507], [14.830039, 1.5175, 23.297138], [8.676959, 0.0, 18.590087], [12.108322, 0.0, 23.264761], [15.51866, -0.0, 27.937397], [16.099434, 1.5175, 18.590943], [19.528986, 1.5175, 23.264761], [8.156461, 1.5175, 27.921831], [10.300977, -0.0, 15.726077], [13.73324, 0.0, 20.397486], [17.165697, 0.0, 25.074752], [17.717374, 1.5175, 15.72378], [6.312576, 1.5175, 20.397486], [9.750143, 1.5175, 25.0831], [13.765628, 0.0, 16.813394], [17.195452, 0.0, 21.479781], [5.795717, 0.0, 26.15924], [6.344149, 1.5175, 16.807482], [9.774788, 1.5175, 21.479781], [13.15962, 1.5175, 26.17802]]}}, "run_times": ["r²SCAN relaxation of a strained layer in the DFT code, 2 runs (20 atoms): 19 to 23 s each on 16 vCPUs (AMD EPYC).", "r²SCAN bands and permittivity of a strained layer in the DFT code, 2 runs (20 atoms): 76 to 128 s each on 16 vCPUs (Intel Xeon).", "r²SCAN, HSE06, dielectric-dependent hybrid and spin–orbit levels of a strained layer in the DFT code, 2 runs (20 atoms): 42 s each on 16 vCPUs (AMD EPYC).", "r²SCAN relaxation of the superlattice (120 atoms): 56 s on 16 vCPUs (AMD EPYC)."]}